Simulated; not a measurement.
{"formula": "GeSi", "space_group": "F-43m", "property": "point defect", "of": {"defect": "Si on Ge's site"}, "method": {"name": "DD-RSH-CAM supercell at one k-point, with the atoms held where r²SCAN left them after a search in PBEsol, and corrected for its size", "program": "VASP 6.6.1, with our DFT code for the band gap and the permittivities, and pydefect 0.10.1 for the correction", "known_error": "This sort of defect wasn't checked systematically, but donors' levels deeper than 0.1 eV were 0.4 eV from measured ones on average, and anion vacancies' 0.2 eV."}, "notes": ["An electron that might trap itself beside it wasn't sought. Only the nearest neighbours are listed, so longer bonds may be left out."], "caution": "Some of these results are doubtful; see the notes after them.", "values": {"host_band_gap_eV": 1.01, "stable_charges": [0], "transition_levels": []}, "structure": {"cell": {"a": 5.545}, "sites": [["Ge", "4a", 0, 0, 0], ["Si", "4c", 0.25, 0.25, 0.25]], "relaxed_in": "r²SCAN", "starting_structure": "a calculated one from the Materials Project"}, "ground_state": {"method": "r²SCAN", "program": "our DFT code", "energy_above_hull_meV_per_atom": 13, "magnetic_order": "none"}, "notes_on_the_results": {"notes": ["Charges from +2 to −2 were calculated, in a supercell of 54 atoms whose images lie 11.8 Å apart. There, at one mean-value k-point, away from Γ, VASP relaxed 15 defect structures with PBEsol, and then, with r²SCAN, the best at each charge that the defect held. A relaxation stops, often at its first step in the second functional, once it is predicted to gain under 4 meV more in the first or 8 meV in the second, and that gain is counted. One that runs out of steps may have up to 50 meV left. The size correction (after Kumagai and Oba) uses a static permittivity of 13.0.", "VASP then ran DD-RSH-CAM on one of the defect's structures and on the perfect cell, with the atoms held. Those are the states that were stable in r²SCAN or might become so, and the hybrid hasn't tested any other charge. The valence-band top is the perfect cell's highest level, moved by r²SCAN's step from its k-point to the true top, and the gap of 1.0 eV is DD-RSH-CAM's by our DFT code. DD-RSH-CAM's share of exact exchange falls from 100% at short range to 8% at long range, which is the inverse of the crystal's electronic permittivity, and is half way between at 0.4 Å.", "The defect is neutral at every Fermi level, with no level found in the gap. No positive state was found to be stable in the gap. No negative state was found to be stable in the gap.", "Counting from the valence-band top, the study from r²SCAN's energies, in HSE06's gap of 1.1 eV, has no level in the gap.", "At a charge of 0, it has 4 Si at 2.36 Å, where Ge had 4 Si at 2.40 Å.", "Another form of this crystal is 5 meV per atom lower, so this one may be unstable to a distortion that this supercell can't hold.", "The remaining notes are on the crystal's structure and ground state.", "At its size, the gap in r²SCAN is typically 20 to 40% too narrow, by our tests, and can be under half the real one."]}, "run_times": {"this_property": ["Our DFT code, r²SCAN DFPT permittivity and Born charges with their ground state (2 atoms, 7×7×7 k-mesh, 10×10×10 k-mesh for the density and further k-points of its own for the field's response): 20 s on 4 vCPUs (Intel Xeon Platinum 8488C).", "Our DFT code, RPA@r²SCAN dielectric matrix at one q-point with its ground state (2 atoms, 2×2×2 k-mesh, 383 empty bands, 150 eV screening cutoff): 2 s on 4 vCPUs (AMD EPYC).", "Our DFT code, DD-RSH-CAM single point (2 atoms, 7×7×7 k-mesh): 4 s on 16 vCPUs (AMD EPYC).", "Our DFT code, DD-RSH-CAM's screened stand-in single point with band energies (2 atoms, 7×7×7 k-mesh, bands at 2 k-points): 17 s on 16 vCPUs (AMD EPYC).", "Our DFT code, r²SCAN single point (2 atoms, 6×6×6 k-mesh): 2 s on 4 vCPUs (AMD EPYC 9R05).", "Our DFT code, HSE06 single point with band energies (2 atoms, 7×7×7 k-mesh, bands at 2 k-points): 6 s on 16 vCPUs (AMD EPYC).", "Our DFT code, r²SCAN single point with band energies (2 atoms, 432 k-points, bands at 4 k-points): 3 s on 4 vCPUs (Intel Xeon 6975P-C).", "Our DFT code, r²SCAN DFPT Γ-point phonons, permittivity and Born charges with their ground state (2 atoms, 7×7×7 k-mesh, 10×10×10 k-mesh for the density and further k-points of its own for the field's response): 12 s on 4 vCPUs (Intel Xeon 6975P-C).", "pydefect, finite-size charge corrections, 12 runs: 2 to 3 s each on 4 vCPUs, summing to 25 s.", "Its runs, timed or not, include those on the perfect crystal, and the semilocal search for the defect's structures."]}}